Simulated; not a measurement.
{"material": "amorphous Sb₂₇Ge₅S₅₀Se₁₈", "nominal_atomic_percent": {"Ge": 5.0, "S": 50.0, "Sb": 27.0, "Se": 18.0}, "how_its_cells_were_made": "A learned potential (a NEP) cooled 6 melts of about 100 atoms (starting temperature 1200 K) at 0.7 K/ps, under 0.3 GPa, and another, PET-MAD, annealed them. VASP, in r²SCAN+rVV10 without spin, then relaxed each glass's atoms and volume at 0 K. The melts were cooled under a load, which was chosen to bring six trial glasses near their measured densities. So fast a quench leaves more disorder than a real glass has, and the composition may really crystallise or unmix.", "cell": "Number 6 of 6. One cell's values scatter about the glass's.", "atoms_in_the_cell": {"Ge": 5, "S": 51, "Sb": 28, "Se": 18}, "structure": {"method": "A learned potential's quench, last relaxed in r²SCAN+rVV10 by our DFT code.", "cubic_cell_side_angstrom": 14.237, "positions_angstrom": {"Ge": [[4.92, 4.82, 6.9], [11.45, 2.11, 5.16], [13.05, 5.54, 14.24], [4.13, 8.12, 12.13], [4.61, 9.34, 1.11]], "S": [[7.98, 0.88, 9.93], [10.67, 2.33, 8.56], [6.23, 3.41, 11.65], [0.45, 5.9, 6.41], [6.64, 3.13, 2.64], [10.26, 6.9, 9.83], [1.4, 14.23, 6.67], [6.66, 3.52, 7.37], [2.68, 12.29, 9.01], [13.74, 11.09, 9.38], [3.67, 10.11, 11.3], [8.53, 4.32, 14.19], [12.6, 8.52, 7.63], [12.76, 8.42, 3.6], [9.55, 10.74, 1.7], [12.12, 1.03, 9.37], [1.73, 9.89, 4.14], [9.28, 2.0, 4.65], [14.22, 7.03, 10.1], [12.67, 3.02, 3.61], [11.18, 11.38, 6.44], [2.43, 6.84, 12.93], [0.68, 12.98, 3.22], [11.48, 5.53, 1.62], [5.12, 8.33, 3.02], [5.66, 8.12, 13.77], [3.95, 4.41, 4.94], [2.67, 1.63, 12.78], [11.65, 3.32, 7.08], [5.68, 11.34, 1.11], [8.98, 7.84, 3.2], [7.47, 13.58, 2.71], [7.16, 14.12, 6.29], [7.74, 9.41, 10.62], [3.42, 0.23, 6.3], [8.72, 8.68, 7.32], [4.02, 13.13, 4.87], [11.52, 2.08, 13.65], [11.33, 13.98, 2.19], [10.83, 5.85, 5.14], [3.37, 4.65, 8.47], [5.79, 12.49, 9.03], [4.93, 7.07, 10.36], [0.54, 4.25, 0.51], [9.38, 13.49, 13.33], [9.55, 7.69, 13.45], [0.19, 3.61, 9.32], [0.19, 0.81, 0.7], [5.92, 6.82, 6.93], [9.23, 5.92, 3.84], [13.56, 7.69, 14.01]], "Sb": [[12.6, 12.13, 3.24], [8.63, 9.98, 12.96], [10.84, 8.53, 1.59], [8.96, 13.8, 4.65], [0.29, 2.44, 13.08], [0.64, 13.12, 10.1], [5.6, 1.46, 10.29], [1.5, 3.77, 7.16], [0.57, 9.0, 2.16], [11.72, 7.68, 12.07], [7.48, 12.84, 10.81], [8.05, 5.67, 7.44], [3.08, 7.84, 4.37], [5.14, 2.25, 4.39], [6.93, 11.82, 6.99], [1.25, 10.86, 7.59], [9.86, 2.71, 1.2], [0.48, 0.84, 4.49], [12.93, 6.13, 8.18], [5.1, 2.45, 0.82], [11.84, 13.88, 14.04], [9.86, 9.47, 9.47], [2.18, 13.8, 14.07], [8.61, 2.9, 12.12], [12.95, 5.7, 3.69], [7.35, 11.11, 2.87], [4.6, 9.23, 9.18], [10.79, 8.92, 5.99]], "Se": [[3.7, 5.05, 12.73], [4.62, 4.96, 0.68], [13.22, 10.87, 1.03], [0.89, 12.2, 12.49], [10.04, 12.46, 8.01], [12.49, 0.05, 5.66], [3.33, 1.68, 2.64], [8.22, 1.0, 14.03], [4.58, 11.23, 5.84], [11.13, 13.4, 9.96], [5.51, 13.87, 12.18], [1.04, 5.13, 10.71], [1.77, 6.66, 2.43], [10.87, 10.84, 12.1], [8.32, 5.89, 10.08], [2.39, 8.55, 7.97], [11.85, 5.07, 12.29], [2.42, 9.97, 0.45]]}}, "density": {"method": "The volume that VASP's r²SCAN+rVV10 gave after the learned potential's quench.", "known_error": "It was about 4% under the measured density in 32 chalcogenide glasses and films.", "g_per_cm3": 3.93}, "thermal_conductivity": {"method": "Calculated by the harmonic theory of Allen and Feldman, in r²SCAN+rVV10 without spin, by our plane-wave PAW DFT code. That relaxed the cell's atoms again at its volume, to 0.003 eV/Å, and found its force constants by perturbation theory, at 300 eV and Γ. They were interpolated to 4×4×4 wavevectors. The long-ranged forces of the Born charges are left out in this cell, where the filled and empty levels at that k-point, which may be a defect's, lie within 0.5 eV, and the levels there are smeared by 0.05 eV. A mode's diffusivity sums its couplings to the others by the heat flux, and we gave that sum's delta function a Gaussian's standard deviation of 0.46 meV, which is four spacings of the lower half of the modes. The modes have Bose–Einstein statistics, and the structure is frozen at every temperature. Anharmonicity, the long free paths of sound waves, any electrons' heat and a film's interfaces are left out.", "known_error": "It usually reads low, and it failed its check on changes. For about 35 chalcogenide glasses and films at room temperature, it gave a median of about 0.75 of the measured value, and 0.6 to 1.15 for eight in ten. Most bulk selenides read about 0.7, as did Ge₂Sb₂Te₅, the best-measured film, while one laboratory's films and two Te-rich glasses mostly read high. It followed the changes among bulk Ge–Ga–Se glasses, but among like tellurides it did worse than assuming none. Other temperatures are unchecked, and many such glasses soften or crystallise below 600 K.", "at_300_k_w_per_m_k": 0.152, "along_x_y_and_z_at_300_k_w_per_m_k": [0.151, 0.151, 0.153], "by_temperature_w_per_m_k": {"100 K": 0.133, "150 K": 0.143, "200 K": 0.148, "250 K": 0.15, "300 K": 0.152, "400 K": 0.153, "500 K": 0.154, "600 K": 0.154}}, "run_times": ["r²SCAN+rVV10 relaxation, perturbation theory and Allen–Feldman sums in our DFT code (102 atoms): 924 s on 16 vCPUs (AMD EPYC)."]}